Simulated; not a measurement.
{"formula": "Ag3BO3", "space_group": "R-3c", "property": "point defect", "of": {"defect": "Si on B's site"}, "method": {"name": "DD-RSH-CAM supercell at one k-point, with the atoms held where r²SCAN left them after a search in PBEsol, and corrected for its size", "program": "VASP 6.6.1, with our DFT code for the band gap and the permittivities, and pydefect 0.10.1 for the correction", "known_error": "Seventeen donors' levels were 0.19 eV from measured ones on average, but the six deeper than 0.1 eV were 0.4 off and the worst 1.7."}, "notes": ["Charges from +1 to −1 were calculated, in a supercell of 56 atoms whose images lie 9.9 Å apart. There, at one mean-value k-point, away from Γ, VASP relaxed nine defect structures with PBEsol, and then, with r²SCAN, the best at each charge that the defect held. A relaxation stops, often at its first step in the second functional, once it is predicted to gain under 4 meV more in the first or 8 meV in the second, and that gain is counted. One that runs out of steps may have up to 50 meV left. The size correction (after Kumagai and Oba) uses a static permittivity of 9.0 to 14.2 by axis.", "Only the nearest neighbours are listed, so longer bonds may be left out.", "In our tests on nine oxides of Zn, Cd or main-group metals, DD-RSH-CAM's gap was always wider than the measured one, by 0.7 eV on average. So this gap may be too wide, and levels may lie nearer one edge or both than is given.", "The remaining notes are on the crystal's structure and ground state.", "r²SCAN puts Cu's and Ag's filled d levels too high, so such a compound's gap is typically 0.8 to 1.5 eV too narrow, and can close."], "caution": "Some of these results are doubtful; see the notes after them.", "structure": {"cell": {"a": 9.93, "c": 13.399}, "sites": [["Ag", "36f", 0.0025, 0.4945, 0.1232], ["B", "12c", 0, 0, 0.1252], ["O", "36f", 0.0093, 0.143, 0.1247]], "relaxed_in": "r²SCAN", "starting_structure": "a measured one from the Crystallography Open Database"}, "values": {"host_band_gap_eV": 2.93, "stable_charges": [1, -1], "transition_levels": [{"charges": "+1/-1", "above_valence_band_eV": 2.53, "below_conduction_band_eV": 0.4}]}, "ground_state": {"method": "r²SCAN", "program": "our DFT code", "energy_above_hull_meV_per_atom": 0, "magnetic_order": "none"}, "notes_on_the_results": {"notes": ["VASP then ran DD-RSH-CAM on three of the defect's structures and on the perfect cell, with the atoms held. Those are the states that were stable in r²SCAN or might become so, and the hybrid hasn't tested any other charge. The valence-band top is the perfect cell's highest level, moved by r²SCAN's step from its k-point to the true top, and the gap of 2.9 eV is DD-RSH-CAM's by our DFT code. DD-RSH-CAM's share of exact exchange falls from 100% at short range to 20% at long range, which is the inverse of the crystal's electronic permittivity, and is half way between at 0.3 Å.", "As the Fermi level rises through the gap, the defect's charge goes from +1 to −1. (+1/−1) lies 2.53 eV above the valence-band top and 0.40 eV below the conduction-band bottom. It takes more than one electron at once (negative U), and there the charge 0 lies 0.31 eV higher.", "Counting from the valence-band top, the study from r²SCAN's energies, in HSE06's gap of 2.2 eV, has (+1/−1) at 1.63 eV. That puts (+1/−1) 0.58 eV below HSE06's conduction-band bottom.", "At a charge of +1, it has 3 O at 1.56 Å, where B had 3 O at 1.38 Å. At a charge of −1, it has 3 O at 1.61 to 1.65 Å, where B had 3 O at 1.38 Å, and lies 0.5 Å off the site, and one O atom has moved 1.4 Å off its site.", "At a charge of −1, DD-RSH-CAM leaves a force of 0.9 eV/Å, net of any in the perfect cell, on an atom, so that state might gain up to some tenths of an eV by relaxing."]}, "run_times": {"this_property": ["Our DFT code, r²SCAN DFPT permittivity and Born charges with their ground state (28 atoms, 80 k-points, further k-points of its own for the field's response): 1.7 min on 16 vCPUs (AMD EPYC).", "Our DFT code, RPA@r²SCAN dielectric matrix at one q-point with its ground state (28 atoms, 4 k-points, 1,591 empty bands, 150 eV screening cutoff): 69 s on 16 vCPUs (AMD EPYC).", "Our DFT code, DD-RSH-CAM single point (28 atoms, 50 k-points): 4.2 min on 16 vCPUs (AMD EPYC).", "Our DFT code, DD-RSH-CAM's screened stand-in single point with band energies (28 atoms, 50 k-points, bands at 2 k-points): 4.2 min on 16 vCPUs (AMD EPYC).", "Our DFT code, r²SCAN single point (28 atoms, 32 k-points): 12 s on 4 vCPUs (AMD EPYC).", "Our DFT code, HSE06 single point with band energies (28 atoms, 50 k-points, bands at 2 k-points): 3.4 min on 16 vCPUs (AMD EPYC).", "Our DFT code, r²SCAN single point with band energies (28 atoms, 54 k-points, bands at 4 k-points): 17 s on 4 vCPUs (AMD EPYC).", "Our DFT code, r²SCAN DFPT Γ-point phonons, permittivity and Born charges with their ground state (28 atoms, 80 k-points, further k-points of its own for the field's response): 3.0 min on 16 vCPUs (AMD EPYC).", "pydefect, finite-size charge corrections, 10 runs: 2 to 3 s each on 4 vCPUs (AMD EPYC), summing to 29 s.", "Its runs, timed or not, include those on the perfect crystal, and the semilocal search for the defect's structures."]}}